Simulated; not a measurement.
{"formula": "SmFe3(BO3)4", "space_group": "R32", "property": "refractive index and optical absorption", "method": {"name": "r²SCAN+U by independent particles, moved to HSE06's gap, without excitons, local fields, phonons or spin–orbit coupling", "program": "our DFT code", "known_error": "We have no test on magnets or with 4f electrons held in the core, and in our tests on 54 other crystals with direct gaps over 1.2 eV, it missed the refractive index measured below the gap by 3% on average."}, "notes": ["In a magnet one shift for all transitions is crude, and those within an ion's own shell, which colour many such crystals, are missing. The 4f electrons of Sm are held in the core, so every transition from or to them is missing, and the real crystal can absorb light below these onsets.", "The onsets share the error of HSE06's gap. In our tests on 44 magnetic insulators of 3d metals, HSE06 missed the measured gap, mostly an edge of absorption, by 0.7 eV on average, and was usually too wide.", "The remaining notes are on the crystal's structure and ground state.", "Sm is calculated as trivalent, with its 4f electrons held in the core, so their moment and levels are left out. Its PAW file is pslibrary's, regenerated with an added f projector that was set by agreement with VASP.", "Sm's empty 4f level may really lie below the conduction band, and narrow the gap.", "In our tests on oxides, the gap in r²SCAN with a U missed measured ones by 0.5 eV on average, and was about as often too wide as too narrow.", "r²SCAN+U can choose the wrong magnetic order, or give one to a crystal that really has none."], "caution": "The crystal's structure or ground state is in some doubt; see the notes after the results.", "values": {"refractive_index_at_long_wavelengths": 1.92, "electronic_permittivity": 3.7, "refractive_index_at_589_nm": 1.98, "refractive_index_at_589_nm_by_polarisation": {"across c": 2.01, "along c": 1.92}, "birefringence_at_long_wavelengths": 0.079, "birefringence_at_589_nm": 0.088, "abbe_number": 23, "onset_of_direct_absorption_at_1_per_μm_eV": 3.87, "onset_above_band_gap_eV": 0.11, "onset_of_direct_absorption_at_10_per_μm_eV": 4.2, "direct_absorption_at_589_nm_per_μm": 0, "efficiency_of_an_ideal_solar_cell_0.5_μm_thick_by_direct_absorption_percent": 0.2}, "structure": {"cell": {"a": 9.59, "c": 7.614}, "sites": [["Sm", "3a", 0, 0, 0], ["Fe", "9d", 0.4509, 0, 0], ["B", "3b", 0, 0, 0.5], ["B", "9e", 0.5517, 0, 0.5], ["O", "9e", 0.1437, 0, 0.5], ["O", "9e", 0.4083, 0, 0.5], ["O", "18f", 0.0241, 0.8119, 0.1835]], "relaxed_in": "r²SCAN+U (U = 2.5 eV on Fe)", "starting_structure": "a measured one from the Crystallography Open Database"}, "ground_state": {"method": "r²SCAN+U", "program": "our DFT code", "energy_above_hull_meV_per_atom": 16, "magnetic_order_without_4f_moments": "antiferromagnetic"}, "notes_on_the_results": {"notes": ["Every transition is moved up by 1.08 eV, which makes the least direct gap 3.76 eV, as in HSE06. That is also its band gap, to within 0.02 eV.", "The transition across r²SCAN+U's least direct gap is forbidden or nearly so: its Kane energy 2|p|²/m is under 0.01 eV. The first transition at that point whose mean Kane energy is 1 eV or more lies 0.71 eV higher.", "The polarisations' onsets lie close together: their spread, from where one reaches 1 per μm to where all do, is 0.04 eV.", "Up to 11 eV, the mean ε₂, smoothed, has peaks of 1.9 at 4.4 eV, 3.3 at 5.2 eV, 2.8 at 6.0 eV and 3.7 at 10.8 eV.", "The remaining notes are on the crystal's structure and ground state.", "Learned potentials relaxed some other structures of this formula and put them higher, and DFT didn't calculate them, so one may still be lower."]}, "run_times": {"this_property": ["Our DFT code, HSE06 single point with band energies (40 atoms, 3×3×3 k-mesh, bands at 3 k-points, spin-polarised): 10 min on 16 vCPUs (AMD EPYC).", "Our DFT code, r²SCAN+U single point with independent-particle optics, 2 runs (40 atoms, 108 k-points, spin-polarised): 39 s (1 k-point for the optics, 97 empty bands) and 44 min (138 empty bands) on 16 vCPUs (AMD EPYC).", "Together these used 15 vCPU-hours."]}}